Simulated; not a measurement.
{"material": "A free film of polar orthorhombic (Pca2₁) Hf0.5Zr0.5O2 with (010) faces, 2 layers of cations thick, at its crystal's own lattice, with 2 × (O replaced by 2 F) on each face of the cell", "series": ["A free film of polar orthorhombic (Pca2₁) Hf0.5Zr0.5O2 with (010) faces, 2 layers of cations thick, at its crystal's own lattice, with both faces ended alike. What changes is the ending.", "A free film of polar orthorhombic (Pca2₁) Hf0.5Zr0.5O2 with (010) faces, at its crystal's own lattice, with 2 × (O replaced by 2 F) on each face of the cell. What changes is the thickness.", "A free film of a compound in the phase polar orthorhombic (Pca2₁) with (010) faces, 2 layers of cations thick, at its crystal's own lattice, with 2 × (O replaced by 2 F) on each face of the cell. What changes is the compound.", "A free film of Hf0.5Zr0.5O2 with faces that come from the fluorite cube's {100}, 2 layers of cations thick, at its crystal's own lattice, with 2 × (O replaced by 2 F) on each face of the cell. What changes is the phase and its face."], "method": "Plane-wave PAW DFT in VASP 6.6.1, with static nuclei and a 600 eV cutoff, on a neutral periodic film of Hf2Zr2F8O4 with 14 Å of vacuum and a dipole correction. It was cut from the crystal's r²SCAN+rVV10 structure (indexed on a cell of 5.248, 5.039 and 5.061 Å at 90.0°, 90.2° and 90.0°), with a face of 5.061 × 5.248 Å at 90.2°. Hf and Zr fill alternate planes, which cross the film. Energies are on a 2×2 k-mesh that is shifted off Γ. Levels are on a 2×2 one with Γ, which can miss a band's edge, and so are HSE06's energies, as differences from r²SCAN+rVV10's. One-shot HSE06 is HSE06's energy and levels on r²SCAN+rVV10's orbitals, without self-consistency. There is no vibrational energy, substrate or electrode. The learned potential PET-MAD, with an electrostatic term of ours, relaxed 519 arrangements of a face on 1 cut of the crystal, with the inside held, and then 16 whole films. It also relaxed 27 starts made from the forms that like films take at another thickness or strain, in a smaller cell or in a like compound, or from its own with Hf and Zr exchanged. This film comes from such a start. With steps from PET-MAD, r²SCAN+rVV10 relaxed 9 structures, and this is the lowest that keeps the phase. The others ended +0.00, +0.00, +0.00, +0.00, -0.42, +1.41, +1.51 and +1.58 eV from it. One that only DFT keeps may have little or no barrier against leaving its phase. No larger cell was searched, and no other phase unless this film or a like one fell into it. Every atom was free, with no symmetry. The other functionals' values are single points on that structure and on its crystal's. By our own marks, a film keeps its phase if at most a twentieth of its middle layers' bonds break, as few are new, and as vectors they lie within 0.35 Å of the crystal's on average. A bond that moves by over 1.2 Å counts as broken. Though it passes these marks, we count 1 of its relaxed structures as having left the phase, since the symmetry, within 0.2 Å and apart from any hydrogen, forbids a polarisation along the crystal's.", "known_errors": ["We have no measured energy for this sort of ending.", "The crystals' ionisation energies in HSE06, one-shot or self-consistent, against 9 from photoemission on oxides and GaN: 7% off on average (our mark is 10%), and 3 are too large in size; the changes between them are 71% off (mark 50%), and 24 of 27 go the right way. This missed our marks.", "A search with twice the effort, from another seed, found a lower form, by over 0.02 J/m², in 3 of 34 films with an ending or moved ions that keep their phase. The largest gain was 0.09 J/m², or 8% of their mean surface energy.", "The records give the forms so found, but a film with no such start may have missed as much.", "In PBEsol, Quantum ESPRESSO's energies for each area differ from VASP's by 1.1% on average, in 82 of our bare films.", "On average over the 306 of our bare Hf0.5Zr0.5O2 films that had both, one-shot HSE06 differs from self-consistent HSE06 by 0.2% in the energy for each area, +0.05 eV (+0.6%) in the ionisation energy and +0.13 eV (+2.4%) in the gap."], "doubts": ["Some of these results are doubtful; see the notes after them."], "thickness_at_the_crystal's_density_nm": 0.5, "r²SCAN+rVV10_phase": "Of the 12 bonds that its middle has as cut, it has broken 0, and it has made 0 new. As vectors they lie 0.08 Å from the crystal's. The coordination there is 6.9. So it keeps its phase. It is only metastable, as another film that was found lies 0.42 eV a cell (104 meV per cation) lower in r²SCAN+rVV10, at the same lattice. Of the 16 bonds that that one's middle has as cut, it has broken 6, and it has made 0 new. As vectors they lie 0.86 Å from the crystal's. The coordination there is 6.9. So it has left its phase, as it was cut.", "energies": {"about": "The film's energy over that of its crystal and the gases, for the area of its two faces, so it's their mean. The cell takes up 8 HF and gives off 4 H2O, as free molecules at 0 K.", "surface_energy_J_per_m2": {"r²SCAN+rVV10": -1.317, "r²SCAN": -1.446, "PBEsol": -1.195, "LDA": -1.35, "one-shot HSE06": -1.293, "HSE06": -1.296}, "the_compound's_usual_phase": "monoclinic (P2₁/c)", "the_film's_energy_over_that_phase's_crystal_and_the_gases_meV_per_cation": {"r²SCAN+rVV10": -1053.2, "r²SCAN": -1144.0, "PBEsol": -935.1, "LDA": -1076.0, "one-shot HSE06": -1005.6, "HSE06": -1008.1}, "its_own_crystal's_part_of_that_meV_per_cation": {"r²SCAN+rVV10": 38.7, "r²SCAN": 54.6, "PBEsol": 55.2, "LDA": 43.3, "one-shot HSE06": 66.1, "HSE06": 66.5}, "coverage": "7.53 × (O replaced by 2 F) per nm²", "energy_of_the_change_from_the_bare_film_eV": {"for": "each (O replaced by 2 F)", "r²SCAN+rVV10": -2.802, "r²SCAN": -2.72, "PBEsol": -2.382, "LDA": -2.692, "one-shot HSE06": -2.476, "HSE06": -2.475, "methods_agree_on_the_sign": "yes"}}, "r²SCAN+rVV10_stress": {"about": "The film's stress beyond its crystal's, as the mean of its two faces. It's positive where a face would shrink, and x is along the cell's first axis.", "surface_stress_N_per_m": {"xx": 1.29, "yy": 0.38, "xy": -0.07}}, "levels_eV": {"the_top's_vacuum_over_the_bottom's": {"r²SCAN+rVV10": 0.0, "r²SCAN": 0.0, "PBEsol": 0.0, "LDA": 0.0, "HSE06": 0.0}, "about_the_edges": "Against the vacuum beside each face. The film's own edges are its last filled and first empty levels, wherever in the film they lie. The crystal's edges are those of the bulk, placed by the mean potential at the middle layers' cations, so they leave out surface states and confinement.", "the_film's_own_edges": {"r²SCAN+rVV10": {"top": {"ionisation_energy": 8.16, "electron_affinity": 3.3}, "bottom": {"ionisation_energy": 8.16, "electron_affinity": 3.3}, "gap": 4.87}, "one-shot HSE06": {"top": {"ionisation_energy": 8.95, "electron_affinity": 2.77}, "bottom": {"ionisation_energy": 8.95, "electron_affinity": 2.77}, "gap": 6.18}, "HSE06": {"top": {"ionisation_energy": 9.0, "electron_affinity": 2.91}, "bottom": {"ionisation_energy": 9.0, "electron_affinity": 2.91}, "gap": 6.09}}, "the_crystal's_edges": {"r²SCAN+rVV10": {"top": {"ionisation_energy": 8.59, "electron_affinity": 4.01}, "bottom": {"ionisation_energy": 8.59, "electron_affinity": 4.01}, "gap": 4.57}, "one-shot HSE06": {"top": {"ionisation_energy": 9.34, "electron_affinity": 3.54}, "bottom": {"ionisation_energy": 9.34, "electron_affinity": 3.54}, "gap": 5.8}, "HSE06": {"top": {"ionisation_energy": 9.4, "electron_affinity": 3.69}, "bottom": {"ionisation_energy": 9.4, "electron_affinity": 3.69}, "gap": 5.71}}, "change_in_the_crystal's_ionisation_energy_from_the_bare_film_as_the_faces'_mean": {"r²SCAN+rVV10": 1.23, "one-shot HSE06": 1.22, "HSE06": 1.28, "methods_agree_on_the_sign": "yes"}}, "r²SCAN+rVV10_structure": {"about": "Coordinations are Hoppe's effective ones, with their weighted bond lengths. An anion's charge is Bader's, with its hydrogens'. A face's anions are those down to 1.2 Å under its outer layer of cations.", "space_group_within_0.05_A": "Pc", "its_cut_leaves_two_like_faces": true, "the_crystal": {"coordination": 6.8, "bond_A": 2.139, "bader_charge_e": 2.67, "anions": ["4 O on 3 cations at 2.11 Å, -1.33 e", "4 O on 4 cations at 2.18 Å, -1.34 e"]}, "layers_of_cations_from_the_top": {"coordination": [6.9, 6.9], "bond_A": [2.103, 2.103], "bader_charge_e": [2.78, 2.78]}, "spacings_between_them_A": [2.686], "their_changes_from_the_crystal's_percent": [-0.3], "each_face's_anions_and_any_foreign_ones_inside": {"top": ["4 F on 2 cations at 2.11 Å, -0.74 e", "2 O on 3 cations at 2.10 Å, -1.31 e"], "bottom": ["4 F on 2 cations at 2.11 Å, -0.74 e", "2 O on 3 cations at 2.10 Å, -1.31 e"]}, "cell_A": [[5.061, 0.0, 0.0], [-0.019, 5.248, 0.0], [0.0, 0.0, 19.0]], "fractional_positions": {"F": "0.9554 0.1954 0.6326; 0.4529 0.3071 0.6325; 0.0222 0.7252 0.6147; 0.5182 0.7850 0.6140; 0.5182 0.2850 0.3860; 0.0223 0.2251 0.3853; 0.4530 0.8071 0.3675; 0.9554 0.6953 0.3674", "Hf": "0.2441 0.0331 0.5709; 0.2441 0.5331 0.4291", "Zr": "0.7455 0.4743 0.5705; 0.7455 0.9743 0.4295", "O": "0.5951 0.1394 0.5168; 0.0971 0.3601 0.5164; 0.0971 0.8601 0.4836; 0.5951 0.6394 0.4832"}}, "notes_on_the_results": {"doubts": ["Any faces with which it leaves its phase are passed over, so its faces needn't be those that it has at other thicknesses.", "It lies on another cut of the crystal than the one that breaks the fewest bonds, on which it ended higher or left its phase. Like films may lie on either cut, and a difference between them can be mainly due to that.", "The bare film that its change counts from lies on another cut of the crystal, so that change includes rearranging the film from one cut to the other.", "The bare film that its change counts from is only metastable, 0.45 J/m² over one that has left the phase, in r²SCAN+rVV10.", "It's so thin that its middle lacks one of the crystal's sorts of anion, so our marks don't show whether it keeps the crystal's polarisation, and no shift is given.", "No barrier towards the lower film was calculated, so this one may only rest on a shoulder on the way there."]}, "run_times": ["a crystal's r²SCAN+rVV10 relaxation in VASP, with steps from PET-MAD, 5 runs (12 to 24 atoms): 246 to 776 s each on 16 vCPUs (AMD EPYC, Intel Xeon).", "a search of the faces with the learned potential PET-MAD, 5 runs (12 to 16 atoms): 66 to 121 s each on 16 vCPUs (AMD EPYC, Intel Xeon).", "a film's r²SCAN+rVV10 relaxation in VASP, with steps from PET-MAD, 24 runs (12 to 16 atoms): 153 to 1,938 s each on 8 vCPUs (AMD EPYC, Intel Xeon).", "relaxations with the learned potential PET-MAD, 11 runs (12 to 16 atoms): 17 to 45 s each on 8 vCPUs (AMD EPYC, Intel Xeon).", "a film's single points in VASP, in r²SCAN+rVV10, r²SCAN, PBEsol and the LDA, with Bader's charges by critic2, 2 runs (12 to 16 atoms): 182 to 188 s each on 8 vCPUs (AMD EPYC, Intel Xeon).", "a film's one-shot HSE06 single point in VASP, after one in r²SCAN+rVV10, 2 runs (12 to 16 atoms): 87 to 126 s each on 16 vCPUs (AMD EPYC, Intel Xeon).", "a film's HSE06 single point in VASP, after one in r²SCAN+rVV10, 2 runs (12 to 16 atoms): 278 to 360 s each on 16 vCPUs (AMD EPYC, Intel Xeon).", "a crystal's single points in VASP, in r²SCAN+rVV10, r²SCAN, PBEsol and the LDA, with Bader's charges by critic2 (12 atoms): 218 s on 8 vCPUs (AMD EPYC).", "a crystal's one-shot HSE06 single point in VASP, after one in r²SCAN+rVV10, 3 runs (12 atoms): 122 to 210 s each on 8 vCPUs (AMD EPYC).", "a crystal's HSE06 single point in VASP, after one in r²SCAN+rVV10 (12 atoms): 890 s on 16 vCPUs (AMD EPYC).", "a crystal's single points in VASP, in r²SCAN+rVV10, r²SCAN, PBEsol and the LDA, with Bader's charges by critic2, 2 runs (12 atoms): 169 to 322 s each on 16 vCPUs (AMD EPYC).", "a crystal's HSE06 single point in VASP, after one in r²SCAN+rVV10, 2 runs (12 atoms): 929 to 1,161 s each on 32 vCPUs (AMD EPYC).", "a molecule's r²SCAN+rVV10 relaxation in VASP, and its single points in the other functionals, 2 runs (2 to 3 atoms): 457 to 496 s each on 16 vCPUs (AMD EPYC)."]}